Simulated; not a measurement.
{"formula": "Rh4In3Ga", "space_group": "P4/mmm", "property": "plasma frequency and Fermi velocity", "method": {"name": "r²SCAN", "program": "The DFT code and BoltzTraP2 26.3.1", "known_error": "In our tests on 28 metals, its plasma frequencies missed the measured ones by 13% in the median and were mostly too high, most of all in the magnets Fe and FeSn, at 1.7 and 2.6 times the measured."}, "notes": ["BoltzTraP2 interpolated the bands from 396 irreducible k-points. The sums over the Fermi surface are at 300 K, without spin–orbit coupling. The plasma frequency is Drude's, unscreened. All electrons are taken to have one mean free path λ, which isn't calculated. Correlations that make electrons heavier are left out."], "values": {"plasma_frequency_eV": 4.99, "rms_fermi_velocity_1e5_m_per_s": 7.22, "resistivity_times_mean_free_path_1e-16_ohm_m2": 16.1, "lowest_plasma_frequency_eV": 4.79, "highest_plasma_frequency_eV": 5.36, "resistivity_times_mean_free_path_along_best_axis_1e-16_ohm_m2": 12.6, "resistivity_times_mean_free_path_along_worst_axis_1e-16_ohm_m2": 18.6}, "structure": {"cell": {"a": 3.071, "c": 13.34}, "sites": [["Rh", "2g", 0, 0, 0.1311], ["Rh", "2g", 0, 0, 0.3913], ["In", "1c", 0.5, 0.5, 0], ["In", "2h", 0.5, 0.5, 0.2584], ["Ga", "1d", 0.5, 0.5, 0.5]], "relaxed_in": "r²SCAN", "starting_structure": "a calculated one from the Alexandria database"}, "ground_state": {"method": "r²SCAN", "program": "dft", "energy_above_hull_meV_per_atom": 6, "magnetic_order": "none"}, "notes_on_the_results": {"notes": ["The plasma frequency is 4.79 eV in the ab plane and 5.36 along c, with a root mean square of 4.99. On their own k-mesh, these sums have 0.29 states per eV and atom at the Fermi level.", "The resistivity times λ is 18.6 × 10⁻¹⁶ Ω m² in the ab plane and 12.6 along c, with a harmonic mean of 16.1."]}, "run_times": {"this_property": ["r²SCAN single point with band energies, 2 runs (8 atoms, 324 k-points): 16 s (bands at 77 k-points) and 22 s (bands at 180 k-points) on 4 vCPUs (AMD EPYC).", "r²SCAN single point with band energies, 3 runs (8 atoms, 324 k-points): from 8 s (bands at 396 k-points) to 16 s (bands at 320 k-points) on 16 vCPUs (AMD EPYC), summing to 37 s.", "BoltzTraP2, band interpolation and Boltzmann transport, 3 runs (8 atoms, 10 bands): from 10 s (180 irreducible k-points) to 11 s (396 irreducible k-points) on 4 vCPUs (Intel Xeon), summing to 32 s.", "Together these used 15 vCPU-minutes."]}}